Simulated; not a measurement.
{"formula": "Ba2RhPdBi4", "space_group": "Amm2", "property": "Bader charges", "method": {"name": "r²SCAN+rVV10, with Bader's analysis of the density", "program": "our DFT code", "known_error": "In our tests on over 100 crystals, our DFT code's and VASP's mean charges of an element differed by 0.01 e in the median, and by about 0.3 e at most, in perchlorates, where our DFT code's match a calculation with all the electrons."}, "notes": ["Sites are numbered by element in the order of the structure's list, and are given only where an element's atoms differ by 0.05 e or more.", "A Bader charge is not an oxidation state: in a salt it's usually smaller, and in an alloy it also counts how the atoms share the space.", "Our own script averages the atoms' charges, and gives any maximum of the density on a bond between two like atoms of a non-metal or metalloid to those atoms.", "Electrons between the atoms, as in an electride, count as an atom's unless the density has a maximum there.", "The values leave out spin–orbit coupling."], "structure": {"cell": {"a": 5.046, "b": 4.958, "c": 19.21}, "sites": [["Ba", "2a", 0, 0, 0], ["Ba", "2b", 0.5, 0, 0.2146], ["Rh", "2a", 0, 0, 0.7967], ["Pd", "2b", 0.5, 0, 0.4231], ["Bi", "2a", 0, 0, 0.3577], ["Bi", "2a", 0, 0, 0.6586], ["Bi", "2b", 0.5, 0, 0.5639], ["Bi", "2b", 0.5, 0, 0.8553]], "relaxed_in": "r²SCAN+rVV10", "starting_structure": "a calculated one from the Open Quantum Materials Database"}, "values": {"mean_charges_e": {"Ba": 1.28, "Rh": -0.72, "Pd": -0.67, "Bi": -0.29}, "charges_of_unlike_sites_e": {"Bi1": 0.01, "Bi2": -0.51, "Bi3": -0.64, "Bi4": -0.03}, "mean_basin_volumes_Å3": {"Ba": 28.8, "Rh": 23.3, "Pd": 23.6, "Bi": 33.9}}, "ground_state": {"method": "r²SCAN+rVV10", "program": "our DFT code", "energy_above_hull_meV_per_atom": 0, "magnetic_order": "none"}, "run_times": {"this_property": ["Our DFT code, r²SCAN+rVV10 single point with Bader charges (8 atoms, 384 k-points): 20 s on 16 vCPUs (AMD EPYC)."]}}